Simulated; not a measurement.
{"formula": "C14H32MgN10O16", "space_group": "P-1", "property": "spin–orbit splittings at the band edges", "method": {"name": "r²SCAN with spin–orbit coupling", "program": "dft", "known_error": "In our tests on 11 semiconductors with no atom heavier than tellurium, r²SCAN's split-off energies were typically 5% under the measured ones (in Carrier and Wei, arXiv:cond-mat/0403409), while its gaps are usually too narrow, and its spin splittings have had only one test against measurement (Sakano et al., arXiv:1205.3005)."}, "notes": ["The bands, and so the gap, were made self-consistent with spin–orbit coupling, with no atom moved.", "The crystal has an inversion, which with time reversal keeps every level twofold, so no band's spins are split.", "Coordinates of k are in the reciprocal axes of the conventional cell."], "caution": "The crystal's structure or ground state is in some doubt; see the notes after the results.", "values": {"r²SCAN_gap_without_the_coupling_eV": 2.0, "r²SCAN_gap_with_the_coupling_eV": 2.0, "valence_top_at": "zone-boundary point k = (0.5, 0, 0)", "conduction_bottom_at": "near k = (−0.33, 0.08, 0.33)", "valence_spin_splitting_meV": 0, "valence_spin_splitting_coefficient_α_eV_Å": 0, "conduction_spin_splitting_meV": 0, "conduction_spin_splitting_coefficient_α_eV_Å": 0}, "structure": {"cell": {"a": 7.217, "b": 7.403, "c": 12.155, "alpha": 86.64, "beta": 73.81, "gamma": 82.58}, "sites": [["Mg", "1a", 0, 0, 0], ["C", "2i", 0.0135, 0.239, 0.491], ["C", "2i", 0.1298, 0.2692, 0.5665], ["C", "2i", 0.1451, 0.4085, 0.7417], ["C", "2i", 0.1632, 0.5802, 0.3099], ["C", "2i", 0.1919, 0.6988, 0.4734], ["C", "2i", 0.4421, 0.4158, 0.9054], ["C", "2i", 0.4499, 0.4372, 0.1702], ["O", "2i", 0.0172, 0.1166, 0.3261], ["O", "2i", 0.0089, 0.7419, 0.9454], ["O", "2i", 0.113, 0.908, 0.1365], ["O", "2i", 0.2715, 0.4695, 0.9645], ["O", "2i", 0.2839, 0.0027, 0.9024], ["O", "2i", 0.3037, 0.213, 0.5482], ["O", "2i", 0.4609, 0.9451, 0.681], ["O", "2i", 0.4787, 0.7441, 0.0942], ["N", "2i", 0.0348, 0.3694, 0.6634], ["N", "2i", 0.1115, 0.1497, 0.3952], ["N", "2i", 0.244, 0.49, 0.2135], ["N", "2i", 0.2742, 0.6126, 0.375], ["N", "2i", 0.3049, 0.7261, 0.5382], ["H", "2i", 0.1052, 0.3231, 0.0194], ["H", "2i", 0.1021, 0.3272, 0.8204], ["H", "2i", 0.0972, 0.9886, 0.2004], ["H", "2i", 0.1198, 0.5536, 0.7595], ["H", "2i", 0.1221, 0.6535, 0.9484], ["H", "2i", 0.165, 0.4786, 0.1581], ["H", "2i", 0.2458, 0.8448, 0.1208], ["H", "2i", 0.2465, 0.8005, 0.6096], ["H", "2i", 0.2982, 0.3707, 0.7002], ["H", "2i", 0.3424, 0.9782, 0.8203], ["H", "2i", 0.366, 0.0874, 0.919], ["H", "2i", 0.4225, 0.0417, 0.6313], ["H", "2i", 0.4515, 0.7003, 0.507], ["H", "2i", 0.3987, 0.0861, 0.3508], ["H", "2i", 0.4872, 0.5951, 0.7581], ["H", "2i", 0.4735, 0.3141, 0.1207]], "relaxed_in": "r²SCAN+rVV10", "starting_structure": "a measured one from the Crystallography Open Database"}, "ground_state": {"method": "r²SCAN+rVV10", "program": "dft", "energy_above_hull_meV_per_atom": 167, "magnetic_order": "none"}, "notes_on_the_results": {"notes": ["Without the coupling, neither edge is a threefold level that lies clear of the other bands, so no split-off energy is given.", "The remaining notes are on the crystal's structure and ground state.", "In our tests on crystals of molecules, so narrow a gap in r²SCAN+rVV10 was typically 25 to 40% narrower than HSE06's, which may itself be too narrow."]}, "run_times": {"this_property": ["r²SCAN single point, 2 runs (73 atoms): 15 s (18 k-points) and 53 s (75 k-points) on 16 vCPUs (Intel Xeon).", "r²SCAN single point with band energies, 2 runs (73 atoms, 18 k-points): 25 s (bands at 54 k-points) and 58 s (bands at 96 k-points) on 16 vCPUs.", "r²SCAN+SOC single point with band energies (73 atoms, 18 k-points, with a search for the band edges over many further k-points): 64 s on 16 vCPUs (Intel Xeon).", "Together these used 57 vCPU-minutes."]}}